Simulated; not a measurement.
{"subject": "A step of wet etching: the Si–N bond of Si(OSiH₃)₂(NH₂)–NHSiH₃, attacked in water by H₃O⁺ (hydrolysis), with 3 further water molecules", "context": "The cluster is a free molecule that stands for one site of silicon oxynitride, with no lattice to hold it. The etchant is met in acid baths. Clusters and etchants are crossed systematically, so this needn't be a workable etch, and one step's rate isn't a film's etch rate.", "cluster_smiles": "N[Si:1](O[SiH3])(O[SiH3])[NH:2][SiH3]", "etchant_smiles": "[OH3+:3]", "numbered_atoms": "1 is the centre, 2 leaves it, and 3 or an atom like it attacks. Protons on N, O, S and halogens are free to move, so the names are of the starting forms.", "total_charge": 1, "method": {"search": "A learned potential (OrbMol-v2), with a correction for the solvent that we fitted to DFT, searched at random for the complexes, intermediates and saddles, with protons passing directly or by way of the other molecules. It kept only paths on which the named etchant breaks the named bond, though a water may bind the centre too, and which leave the cluster's other bonds whole. So an attack by another of the molecules, on another bond or on a capping group may be faster. Most of that search ran on a quicker network that we taught to copy the potential, which then refined the lowest. All structures are closed shells, so no path by way of radicals, or of the solid's own electrons and holes, was searched.", "structures_and_vibrations": "B3LYP-D4 in PySCF, in a C-PCM continuum of water with SMD's radii (but at least 2 Å for metals), then converged the lowest candidates, followed each saddle downhill to both its ends by relaxations in short steps, and gave the vibrations, by differences of its forces. Its basis is def2-SVP on H to F, and def2-TZVP on heavier atoms without the main groups' f functions, with diffuse functions on N, chalcogens and halogens. Every structure, vibration and energy here is from DFT or beyond. ", "energies": "Final energies are single points by PySCF, in the def2-TZVPD basis with density fitting, in SMD's continuum of water at 25 °C, with SMD18's radii for Br and I and at least 2 Å for each metal. Elements past Kr have def2's scalar-relativistic core potentials, and there is no other relativity, no spin–orbit coupling and no counterpoise correction. The second continuum is C-PCM, with 1.2 times the van der Waals radii (1.32 Å for H, and at least 2.4 Å for metals) and no surface tensions. The values in a vacuum are on the same structures. There most ions with two or more negative charges don't bind their last electrons, which only the basis holds in. CCSD(T) is a composite estimate of its basis limit in a vacuum, with ωB97M-V's solvation energy added: Hartree–Fock in quadruple zeta, MP2's correlation extrapolated from triple and quadruple zeta (both by PySCF), and Psi4's DLPNO-CCSD(T) less its local MP2 in triple zeta, with its normal cut-offs, but for a tight one on pairs and looser ones on triples. The bases are jun-cc-pV(n+d)Z for H, B to F and Al to Cl, cc-pwCVnZ for the d block, and aug-cc-pwCVnZ less its highest diffuse shell for the heavier p block, with core potentials from Cu on. The d block's outer cores and the heavier p block's d shells are correlated, and other cores are frozen. On 14 small reactions of ours, the local approximation was 0.014 eV (0.6% of their mean size) from canonical CCSD(T) on average, and at most 0.04 eV (3%), and bound every complex a little too weakly.", "charges_and_bond_orders": "Charges, Wiberg's bond orders (both in intrinsic atomic orbitals) and frontier levels are ωB97M-V's in SMD. Atoms are numbered by their lines in that point's own structure, and angles are in degrees.", "free_energies": "A free energy adds to each method's energy the zero-point and thermal terms of a rigid rotor and harmonic oscillator, with Grimme's free-rotor entropy for soft modes, at 1 mol/L. Each state is the lowest arrangement that was found for it, with no symmetry number or entropy of conformers, so values are for one bond. Changes of conformer and of hydrogen bonds, the moves of protons away from an intermediate's centre or within the reactants' and products' complexes, and a metal's uptake of water are all taken to be fast.", "barriers_and_rates": "The barrier is the largest rise in free energy along the path, from the separate reactants, their complex, or any intermediate that is reached before that rise's top. B3LYP-D4, with estimated thermal terms, judges which minima off the path are so reached. But where such a minimum seemed deep enough to raise the barrier, and its way in lay within about 30 kJ/mol of that top, ωB97M-V at 25 °C settles it for all methods. Every method's barrier is along the path that is lowest by ωB97M-V, which needn't be its own lowest. Rates are Eyring's, with no tunnelling or recrossing. The continuum is that of pure water at 25 °C at every temperature, which is a rough stand-in for a hot or concentrated bath, and its own entropy is counted in the energy. Bringing molecules together costs a gas's entropy here, so a barrier from the separate reactants probably grows too fast with temperature, by roughly 15 kJ/mol in 100 K, and these rates give no reliable activation energy."}, "known_errors": "These calculations missed their check against measurements, in every method. On 31 measured rates of molecules in water, ωB97M-V's barriers are 13 kJ/mol (17%) off on average, which is over a hundredfold in rate. It orders 49 of 53 clearly different pairs of molecules' rates rightly, but its differences are about as far off as the measured ones are large. Against 19 etch rates of Si, Ge and their compounds, each taken as one site's barrier, it's 27 kJ/mol (30%) off, and orders only 16 of 21 clear pairs rightly, so it doesn't predict selectivities. Its 22 activation energies are 30 kJ/mol (51%) too low on average. No molecule tested an oxidation, fluoride's attack on Si, or any bond of Si or Ge but Si–O, and nothing tested HfO₂, ZrO₂, a low-k film or any III–V compound but AlN. For Si–N bonds, ωB97M-V's barriers are 38 kJ/mol (40%) too low on average against six etch rates of silicon nitride, and they wrongly make it faster than silica in dilute HF. Water's own path also runs in such a bath, so a barrier above water's doesn't mean that this etchant slows the step. In our own tests, three new searches in place of the one, with an earlier and less thorough way of following them up, moved 102 barriers by 4 kJ/mol (6%) on average, 13 of them by over 10, and by at most 26. Converging and vibrating the structures again in a triple-zeta basis on every atom moved 21 smaller cases' barriers by 1.2 kJ/mol (1.4%) on average, and by at most 4. The forces leave out the grid's response. Adding it, on a finer grid, moved 34 structures' free energies by 0.3 kJ/mol on average (0.4% of a typical barrier), and by at most 3.", "separate_reactants": {"about": "The zero of every level is the cluster alone at 1 mol/L, and the etchant together with its waters at 1 mol/L, each in the continuum.", "cluster": {"centre": "Si2", "centre's_charge": 1.84, "centre's_neighbours": [{"atoms": "Si2–N3", "group": "NH(Si), which leaves", "length_ang": 1.706, "bond_order": 0.78, "charge": -1.2, "hydrogen_bonds_accepted": 0}, {"atoms": "Si2–N1", "group": "NH₂", "length_ang": 1.695, "bond_order": 0.85, "charge": -1.05, "hydrogen_bonds_accepted": 0, "angle_from_the_leaving_atom": 111}, {"atoms": "Si2–O5", "group": "O(Si)", "length_ang": 1.646, "bond_order": 0.68, "charge": -1.02, "hydrogen_bonds_accepted": 0, "angle_from_the_leaving_atom": 103}, {"atoms": "Si2–O7", "group": "O(Si)", "length_ang": 1.642, "bond_order": 0.7, "charge": -1.02, "hydrogen_bonds_accepted": 0, "angle_from_the_leaving_atom": 114}], "highest_filled_eV": -9.885, "lowest_empty_eV": 0.832}, "etchant_with_its_waters": {"molecules": "H₃O⁺ + 3 H₂O", "highest_filled_eV": -12.24, "imaginary_modes_counted_as_real_per_cm": ["30i"]}}, "mechanism": "associative: the centre takes a new group, and the bond breaks afterwards", "lowest_path_found": [{"point": "the reactants' complex", "molecules": "Si₄H₁₃N₂O₂⁺ + 4 H₂O", "free_energy_at_25_C_kJ_per_mol": {"ωB97M-V": 1.3, "PBE0-D3(BJ)": -4.2, "r²SCAN-D4": 1.4, "LC-ωPBE-D3(BJ)": 0.0, "ωB97M-V in C-PCM": -0.4}, "energy_without_thermal_terms_by_ωB97M-V_kJ_per_mol": -71.0, "centre": "Si2", "centre's_charge": 1.9, "centre's_neighbours": [{"atoms": "Si2–N7", "group": "NH(Si), which leaves", "length_ang": 1.684, "bond_order": 0.83, "charge": -1.21, "hydrogen_bonds_accepted": 0}, {"atoms": "Si2–N1", "group": "NH₃", "length_ang": 1.815, "bond_order": 0.56, "charge": -0.81, "hydrogen_bonds_accepted": 0, "angle_from_the_leaving_atom": 109}, {"atoms": "Si2–O3", "group": "O(Si)", "length_ang": 1.602, "bond_order": 0.78, "charge": -1.0, "hydrogen_bonds_accepted": 0, "angle_from_the_leaving_atom": 113}, {"atoms": "Si2–O5", "group": "O(Si)", "length_ang": 1.609, "bond_order": 0.77, "charge": -1.0, "hydrogen_bonds_accepted": 0, "angle_from_the_leaving_atom": 113}]}, {"point": "saddle 1", "what": "Between the two ends of its descents, Si2–O9 forms.", "unstable_mode_per_cm": "101i", "that_mode_mostly_changes": ["Si2–O9"], "free_energy_at_25_C_kJ_per_mol": {"ωB97M-V": 23.7, "PBE0-D3(BJ)": 28.6, "r²SCAN-D4": 25.5, "LC-ωPBE-D3(BJ)": 26.1, "ωB97M-V in C-PCM": 17.4}, "energy_without_thermal_terms_by_ωB97M-V_kJ_per_mol": -61.8, "centre": "Si2", "centre's_charge": 1.84, "centre's_neighbours": [{"atoms": "Si2–N7", "group": "NH(Si), which leaves", "length_ang": 1.712, "bond_order": 0.8, "charge": -1.17, "hydrogen_bonds_accepted": 1}, {"atoms": "Si2–N1", "group": "NH₃", "length_ang": 1.87, "bond_order": 0.52, "charge": -0.78, "hydrogen_bonds_accepted": 0, "angle_from_the_leaving_atom": 97}, {"atoms": "Si2–O3", "group": "O(Si)", "length_ang": 1.614, "bond_order": 0.74, "charge": -1.0, "hydrogen_bonds_accepted": 0, "angle_from_the_leaving_atom": 119}, {"atoms": "Si2–O5", "group": "O(Si)", "length_ang": 1.618, "bond_order": 0.75, "charge": -1.0, "hydrogen_bonds_accepted": 0, "angle_from_the_leaving_atom": 119}, {"atoms": "Si2–O9", "group": "OH₂", "length_ang": 2.296, "bond_order": 0.2, "charge": -0.72, "hydrogen_bonds_accepted": 0, "angle_from_the_leaving_atom": 84}]}, {"point": "intermediate 1", "what": "an adduct", "molecules": "Si₄H₁₅N₂O₃⁺ + 3 H₂O", "free_energy_at_25_C_kJ_per_mol": {"ωB97M-V": 2.3, "PBE0-D3(BJ)": 2.1, "r²SCAN-D4": -0.8, "LC-ωPBE-D3(BJ)": -0.6, "ωB97M-V in C-PCM": -1.7}, "energy_without_thermal_terms_by_ωB97M-V_kJ_per_mol": -81.5, "centre": "Si2", "centre's_charge": 1.82, "centre's_neighbours": [{"atoms": "Si2–N7", "group": "NH(Si), which leaves", "length_ang": 1.731, "bond_order": 0.76, "charge": -1.17, "hydrogen_bonds_accepted": 1}, {"atoms": "Si2–N1", "group": "NH₃", "length_ang": 1.954, "bond_order": 0.45, "charge": -0.76, "hydrogen_bonds_accepted": 0, "angle_from_the_leaving_atom": 92}, {"atoms": "Si2–O3", "group": "O(Si)", "length_ang": 1.639, "bond_order": 0.7, "charge": -1.01, "hydrogen_bonds_accepted": 0, "angle_from_the_leaving_atom": 123}, {"atoms": "Si2–O5", "group": "O(Si)", "length_ang": 1.64, "bond_order": 0.71, "charge": -1.01, "hydrogen_bonds_accepted": 0, "angle_from_the_leaving_atom": 120}, {"atoms": "Si2–O11", "group": "OH₂", "length_ang": 1.883, "bond_order": 0.41, "charge": -0.7, "hydrogen_bonds_accepted": 0, "angle_from_the_leaving_atom": 88}]}, {"point": "saddle 2", "what": "Between the two ends of its descents, H25 moves from O9 to O11.", "unstable_mode_per_cm": "270i", "that_mode_mostly_changes": ["O9–H25", "O11–H25"], "free_energy_at_25_C_kJ_per_mol": {"ωB97M-V": 14.2, "PBE0-D3(BJ)": 7.1, "r²SCAN-D4": 3.0, "LC-ωPBE-D3(BJ)": 8.0, "ωB97M-V in C-PCM": 13.7}, "energy_without_thermal_terms_by_ωB97M-V_kJ_per_mol": -64.6, "note": "By ωB97M-V, with the thermal terms, it lies under a neighbouring minimum, and so is no barrier from that side.", "centre": "Si2", "centre's_charge": 1.81, "centre's_neighbours": [{"atoms": "Si2–N7", "group": "NH(Si), which leaves", "length_ang": 1.735, "bond_order": 0.77, "charge": -1.16, "hydrogen_bonds_accepted": 1}, {"atoms": "Si2–N1", "group": "NH₃", "length_ang": 1.99, "bond_order": 0.42, "charge": -0.76, "hydrogen_bonds_accepted": 0, "angle_from_the_leaving_atom": 89}, {"atoms": "Si2–O3", "group": "O(Si)", "length_ang": 1.65, "bond_order": 0.68, "charge": -1.01, "hydrogen_bonds_accepted": 0, "angle_from_the_leaving_atom": 119}, {"atoms": "Si2–O5", "group": "O(Si)", "length_ang": 1.654, "bond_order": 0.69, "charge": -1.01, "hydrogen_bonds_accepted": 0, "angle_from_the_leaving_atom": 122}, {"atoms": "Si2–O9", "group": "OH", "length_ang": 1.805, "bond_order": 0.49, "charge": -0.79, "hydrogen_bonds_accepted": 1, "angle_from_the_leaving_atom": 92}], "other_changing_bonds": [{"atoms": "O9–H25", "length_ang": 1.277, "bond_order": 0.35}, {"atoms": "O11–H25", "length_ang": 1.143, "bond_order": 0.48}]}, {"point": "intermediate 2", "what": "an adduct", "molecules": "Si₄H₁₄N₂O₃ + H₃O⁺ + 2 H₂O", "free_energy_at_25_C_kJ_per_mol": {"ωB97M-V": 15.7, "PBE0-D3(BJ)": 12.0, "r²SCAN-D4": 7.3, "LC-ωPBE-D3(BJ)": 12.7, "ωB97M-V in C-PCM": 21.9}, "energy_without_thermal_terms_by_ωB97M-V_kJ_per_mol": -75.2, "centre": "Si2", "centre's_charge": 1.8, "centre's_neighbours": [{"atoms": "Si2–N7", "group": "NH(Si), which leaves", "length_ang": 1.724, "bond_order": 0.79, "charge": -1.17, "hydrogen_bonds_accepted": 0}, {"atoms": "Si2–N1", "group": "NH₃", "length_ang": 2.026, "bond_order": 0.41, "charge": -0.76, "hydrogen_bonds_accepted": 0, "angle_from_the_leaving_atom": 88}, {"atoms": "Si2–O3", "group": "O(Si)", "length_ang": 1.69, "bond_order": 0.63, "charge": -1.0, "hydrogen_bonds_accepted": 1, "angle_from_the_leaving_atom": 121}, {"atoms": "Si2–O5", "group": "O(Si)", "length_ang": 1.725, "bond_order": 0.56, "charge": -1.01, "hydrogen_bonds_accepted": 0, "angle_from_the_leaving_atom": 92}, {"atoms": "Si2–O11", "group": "OH", "length_ang": 1.69, "bond_order": 0.67, "charge": -0.86, "hydrogen_bonds_accepted": 1, "angle_from_the_leaving_atom": 124}], "imaginary_modes_counted_as_real_per_cm": ["21i"]}, {"point": "saddle 3", "what": "Between the two ends of its descents, H29 moves from O10 to N7.", "unstable_mode_per_cm": "929i", "that_mode_mostly_changes": ["N7–H29", "O10–H29"], "free_energy_at_25_C_kJ_per_mol": {"ωB97M-V": 18.4, "PBE0-D3(BJ)": 12.2, "r²SCAN-D4": 6.7, "LC-ωPBE-D3(BJ)": 11.5, "ωB97M-V in C-PCM": 21.1}, "energy_without_thermal_terms_by_ωB97M-V_kJ_per_mol": -66.4, "centre": "Si2", "centre's_charge": 1.82, "centre's_neighbours": [{"atoms": "Si2–N7", "group": "NH(Si), which leaves", "length_ang": 1.802, "bond_order": 0.62, "charge": -1.07, "hydrogen_bonds_accepted": 1}, {"atoms": "Si2–N1", "group": "NH₃", "length_ang": 2.016, "bond_order": 0.42, "charge": -0.76, "hydrogen_bonds_accepted": 0, "angle_from_the_leaving_atom": 88}, {"atoms": "Si2–O3", "group": "O(Si)", "length_ang": 1.736, "bond_order": 0.56, "charge": -1.01, "hydrogen_bonds_accepted": 1, "angle_from_the_leaving_atom": 90}, {"atoms": "Si2–O5", "group": "O(Si)", "length_ang": 1.649, "bond_order": 0.7, "charge": -1.01, "hydrogen_bonds_accepted": 0, "angle_from_the_leaving_atom": 117}, {"atoms": "Si2–O9", "group": "OH", "length_ang": 1.661, "bond_order": 0.74, "charge": -0.88, "hydrogen_bonds_accepted": 0, "angle_from_the_leaving_atom": 121}], "other_changing_bonds": [{"atoms": "N7–H29", "length_ang": 1.327, "bond_order": 0.39}, {"atoms": "O10–H29", "length_ang": 1.198, "bond_order": 0.44}]}, {"point": "intermediate 3", "what": "an adduct", "molecules": "Si₄H₁₅N₂O₃⁺ + 3 H₂O", "free_energy_at_25_C_kJ_per_mol": {"ωB97M-V": -25.8, "PBE0-D3(BJ)": -25.0, "r²SCAN-D4": -28.3, "LC-ωPBE-D3(BJ)": -28.3, "ωB97M-V in C-PCM": -29.3}, "energy_without_thermal_terms_by_ωB97M-V_kJ_per_mol": -114.4, "centre": "Si2", "centre's_charge": 1.84, "centre's_neighbours": [{"atoms": "Si2–N7", "group": "NH₂(Si), which leaves", "length_ang": 1.966, "bond_order": 0.45, "charge": -0.93, "hydrogen_bonds_accepted": 0}, {"atoms": "Si2–N1", "group": "NH₃", "length_ang": 1.955, "bond_order": 0.45, "charge": -0.75, "hydrogen_bonds_accepted": 0, "angle_from_the_leaving_atom": 178}, {"atoms": "Si2–O3", "group": "O(Si)", "length_ang": 1.643, "bond_order": 0.68, "charge": -1.01, "hydrogen_bonds_accepted": 0, "angle_from_the_leaving_atom": 88}, {"atoms": "Si2–O5", "group": "O(Si)", "length_ang": 1.635, "bond_order": 0.7, "charge": -1.01, "hydrogen_bonds_accepted": 0, "angle_from_the_leaving_atom": 90}, {"atoms": "Si2–O9", "group": "OH", "length_ang": 1.649, "bond_order": 0.75, "charge": -0.9, "hydrogen_bonds_accepted": 1, "angle_from_the_leaving_atom": 93}]}, {"point": "saddle 4", "what": "Between the two ends of its descents, Si2–N7 breaks.", "unstable_mode_per_cm": "122i", "that_mode_mostly_changes": ["Si2–N7"], "free_energy_at_25_C_kJ_per_mol": {"ωB97M-V": -12.0, "PBE0-D3(BJ)": -10.8, "r²SCAN-D4": -13.1, "LC-ωPBE-D3(BJ)": -11.3, "ωB97M-V in C-PCM": -16.2}, "energy_without_thermal_terms_by_ωB97M-V_kJ_per_mol": -90.0, "centre": "Si2", "centre's_charge": 1.89, "centre's_neighbours": [{"atoms": "Si2–N7", "group": "NH₂(Si), which leaves", "length_ang": 2.56, "bond_order": 0.17, "charge": -0.98, "hydrogen_bonds_accepted": 0}, {"atoms": "Si2–N1", "group": "NH₃", "length_ang": 1.856, "bond_order": 0.53, "charge": -0.78, "hydrogen_bonds_accepted": 0, "angle_from_the_leaving_atom": 178}, {"atoms": "Si2–O3", "group": "O(Si)", "length_ang": 1.612, "bond_order": 0.75, "charge": -1.0, "hydrogen_bonds_accepted": 0, "angle_from_the_leaving_atom": 83}, {"atoms": "Si2–O5", "group": "O(Si)", "length_ang": 1.611, "bond_order": 0.76, "charge": -1.0, "hydrogen_bonds_accepted": 0, "angle_from_the_leaving_atom": 83}, {"atoms": "Si2–O10", "group": "OH", "length_ang": 1.622, "bond_order": 0.79, "charge": -0.89, "hydrogen_bonds_accepted": 1, "angle_from_the_leaving_atom": 83}]}, {"point": "the products' complex", "molecules": "Si₃H₁₁NO₄ + SiH₆N⁺ + 2 H₂O", "free_energy_at_25_C_kJ_per_mol": {"ωB97M-V": -46.5, "PBE0-D3(BJ)": -47.6, "r²SCAN-D4": -53.0, "LC-ωPBE-D3(BJ)": -49.2, "ωB97M-V in C-PCM": -52.8}, "energy_without_thermal_terms_by_ωB97M-V_kJ_per_mol": -129.2, "centre": "Si2", "centre's_charge": 1.86, "centre's_neighbours": [{"atoms": "Si2–N7", "group": "NH₃(Si), which leaves", "length_ang": 3.775, "bond_order": 0, "charge": -0.79, "hydrogen_bonds_accepted": 0}, {"atoms": "Si2–N1", "group": "NH₃", "length_ang": 2.008, "bond_order": 0.41, "charge": -0.76, "hydrogen_bonds_accepted": 0}, {"atoms": "Si2–O3", "group": "O(Si)", "length_ang": 1.739, "bond_order": 0.56, "charge": -1.0, "hydrogen_bonds_accepted": 1}, {"atoms": "Si2–O5", "group": "O(Si)", "length_ang": 1.654, "bond_order": 0.67, "charge": -1.02, "hydrogen_bonds_accepted": 0}, {"atoms": "Si2–O9", "group": "OH", "length_ang": 1.676, "bond_order": 0.69, "charge": -0.87, "hydrogen_bonds_accepted": 1}, {"atoms": "Si2–O12", "group": "OH", "length_ang": 1.668, "bond_order": 0.72, "charge": -0.91, "hydrogen_bonds_accepted": 0}], "imaginary_modes_counted_as_real_per_cm": ["21i", "5i"]}], "barrier": {"at_25_C_kJ_per_mol": {"ωB97M-V": 23.7, "PBE0-D3(BJ)": 32.8, "r²SCAN-D4": 25.5, "LC-ωPBE-D3(BJ)": 26.2, "ωB97M-V in C-PCM": 23.6}, "range_over_the_methods_kJ_per_mol": 9.2, "that_range_as_percent_of_ωB97M-V's_barrier": 39, "by_ωB97M-V_it_runs": "from the separate reactants to saddle 1", "its_parts_by_ωB97M-V_kJ_per_mol": {"energy_in_a_vacuum": -100.6, "the_continuum": 38.8, "zero_point_energy": 22.8, "thermal_enthalpy": -5.1, "minus_T_times_entropy": 67.8}, "the_same_rise_by_the_structures'_B3LYP-D4_kJ_per_mol": 29.3}, "rates": [{"celsius": 25, "barrier_by_ωB97M-V_kJ_per_mol": 23.7, "log10_of_the_rate_per_second_with_1_mol_per_L_of_etchant": {"ωB97M-V": 8.6, "PBE0-D3(BJ)": 7.0, "r²SCAN-D4": 8.3, "LC-ωPBE-D3(BJ)": 8.2, "ωB97M-V in C-PCM": 8.7}, "log10_of_the_dilute_rate_constant_from_the_separate_reactants_by_ωB97M-V_L_per_mol_s": 8.6}, {"celsius": 80, "barrier_by_ωB97M-V_kJ_per_mol": 35.5, "log10_of_the_rate_per_second_with_1_mol_per_L_of_etchant": {"ωB97M-V": 7.6, "PBE0-D3(BJ)": 6.9, "r²SCAN-D4": 7.4, "LC-ωPBE-D3(BJ)": 7.3, "ωB97M-V in C-PCM": 7.7}}, {"celsius": 160, "barrier_by_ωB97M-V_kJ_per_mol": 52.3, "log10_of_the_rate_per_second_with_1_mol_per_L_of_etchant": {"ωB97M-V": 6.7, "PBE0-D3(BJ)": 6.1, "r²SCAN-D4": 6.4, "LC-ωPBE-D3(BJ)": 6.4, "ωB97M-V in C-PCM": 6.5}}], "net_reaction": {"about": "That bond's reaction with the neutral reagent, between separate molecules in the continuum with no explicit water, each at 1 mol/L but for water, which is pure. Against eight measured equilibria, ωB97M-V's net reactions are 28 kJ/mol (109%) too favourable for the four in which HF replaces a borate's OH, and 6 (47%) off on average for the rest.", "smiles": "N[Si](N[SiH3])(O[SiH3])O[SiH3] + O >> N[SiH3] + N[Si](O)(O[SiH3])O[SiH3]", "free_energy_at_25_C_kJ_per_mol": {"ωB97M-V": -33.4, "PBE0-D3(BJ)": -29.7, "r²SCAN-D4": -36.4, "LC-ωPBE-D3(BJ)": -27.2, "CCSD(T)": -32.9, "ωB97M-V in C-PCM": -37.7}, "energy_without_thermal_terms_by_ωB97M-V_kJ_per_mol": -18.0}, "starts_in_the_search": 10439, "series": ["Si–NHSiH₃, with NH₂ or OSiH₃ on the centre, in which what changes is the number of OSiH₃ groups on the centre", "Si(OSiH₃)₂(NH₂)–NHSiH₃ with each etchant"], "structures_ang": {"the separate cluster": ["N -2.306 1.366 0.286", "Si -0.895 0.457 0.051", "N -1.250 -1.200 -0.150", "Si -0.404 -2.537 0.558", "O 0.185 0.458 1.293", "Si 1.678 0.960 1.764", "O -0.136 1.143 -1.232", "Si 0.898 0.785 -2.461", "H -2.970 1.105 1.011", "H -2.308 2.371 0.128", "H -2.029 -1.437 -0.765", "H -0.885 -3.776 -0.101", "H -0.645 -2.656 2.021", "H 1.062 -2.414 0.361", "H 2.256 -0.073 2.655", "H 2.553 1.147 0.580", "H 1.569 2.243 2.499", "H 1.756 1.967 -2.706", "H 1.743 -0.380 -2.103", "H 0.127 0.470 -3.688"], "the reactants' complex": ["N 0.860 -1.480 -0.366", "Si 0.550 -0.263 0.944", "O 2.000 0.286 1.348", "Si 3.468 1.035 1.290", "O -0.130 -1.150 2.102", "Si -1.128 -1.305 3.412", "N -0.460 0.944 0.347", "Si -0.110 2.518 -0.299", "O -1.675 -1.687 -1.614", "O -0.533 0.107 -3.404", "O -3.216 -0.228 0.117", "O 2.045 -0.080 -2.493", "H 1.351 -2.323 -0.044", "H -0.040 -1.776 -0.807", "H 3.937 1.085 -0.113", "H 3.327 2.406 1.830", "H 4.413 0.254 2.119", "H -0.768 -2.563 4.102", "H -0.944 -0.148 4.318", "H -2.532 -1.362 2.943", "H -1.453 0.670 0.301", "H -0.582 3.601 0.601", "H 1.358 2.631 -0.463", "H -0.775 2.688 -1.614", "H -2.323 -1.241 -1.015", "H -0.942 0.971 -3.246", "H -2.123 -2.472 -1.962", "H 2.379 0.779 -2.193", "H -0.997 -0.511 -2.791", "H -3.991 0.223 -0.254", "H -3.539 -0.667 0.920", "H 1.149 0.102 -2.875", "H 1.426 -1.046 -1.138"], "saddle 1": ["N 1.808 -1.234 1.249", "Si 0.269 -0.241 0.872", "O 1.030 0.855 -0.037", "Si 1.579 2.347 -0.449", "O -0.104 0.186 2.387", "Si -0.663 1.428 3.324", "N -0.615 -1.492 0.107", "Si -2.347 -1.727 -0.001", "O -1.528 1.060 0.282", "O 0.287 -0.832 -2.629", "O 2.776 -1.604 -1.436", "O -1.233 1.512 -2.337", "H 1.640 -2.081 1.804", "H 2.495 -0.675 1.769", "H 1.944 2.324 -1.882", "H 0.538 3.370 -0.203", "H 2.777 2.658 0.367", "H -0.086 2.708 2.853", "H -2.141 1.484 3.257", "H -0.232 1.155 4.713", "H -0.114 -1.161 -1.794", "H -3.052 -1.249 1.212", "H -2.925 -1.060 -1.190", "H -2.543 -3.191 -0.133", "H 3.040 -2.484 -1.743", "H -2.423 1.174 0.636", "H -0.716 0.711 -2.586", "H -1.546 1.289 -0.688", "H -0.120 -2.388 0.106", "H -2.032 1.480 -2.885", "H 1.997 -1.366 -1.985", "H -0.024 -1.440 -3.317", "H 2.266 -1.516 0.355"], "intermediate 1": ["N -2.545 -1.126 0.373", "Si -0.843 -0.213 0.079", "O -1.633 1.219 -0.029", "Si -2.070 2.546 -0.886", "O -0.370 -0.693 1.574", "Si 0.436 -0.423 2.976", "N -0.493 -1.194 -1.304", "Si 0.364 -0.686 -2.742", "O 0.982 3.081 0.776", "O 1.559 -3.043 -0.164", "O 0.786 0.681 -0.230", "O 2.869 -0.722 0.418", "H -3.014 -0.744 1.200", "H -3.200 -1.017 -0.409", "H -2.529 3.583 0.066", "H -0.928 3.062 -1.678", "H -3.178 2.196 -1.809", "H 1.315 -1.583 3.255", "H 1.249 0.813 2.889", "H -0.551 -0.280 4.074", "H -1.182 -1.917 -1.514", "H 1.833 -0.751 -2.570", "H -0.032 -1.632 -3.814", "H -0.002 0.690 -3.157", "H 1.516 3.059 1.587", "H 0.792 -2.542 -0.519", "H 1.430 3.717 0.197", "H 3.620 -0.604 -0.183", "H 1.219 -3.495 0.624", "H 1.638 0.174 -0.006", "H 0.878 1.614 0.144", "H 2.529 -1.636 0.240", "H -2.443 -2.133 0.540"], "saddle 2": ["N -2.152 -1.035 -1.278", "Si -0.846 -0.512 0.128", "O 0.350 -0.897 -0.942", "Si 1.608 -1.877 -1.311", "O -1.505 -1.704 1.068", "Si -1.146 -3.018 1.982", "N -1.490 1.098 0.106", "Si -1.203 2.355 1.282", "O 0.374 -0.072 1.385", "O 0.072 2.114 -2.214", "O 2.534 0.960 1.042", "O 2.618 1.898 -1.331", "H -2.061 -0.483 -2.137", "H -3.128 -0.961 -0.974", "H 2.489 -1.167 -2.266", "H 1.107 -3.126 -1.938", "H 2.379 -2.227 -0.092", "H -2.411 -3.719 2.299", "H -0.479 -2.608 3.243", "H -0.242 -3.926 1.231", "H -2.359 1.237 -0.411", "H -1.412 1.902 2.681", "H -2.180 3.432 0.984", "H 0.165 2.913 1.171", "H 1.511 0.483 1.217", "H -0.206 3.029 -2.373", "H 0.157 -0.190 2.321", "H 3.058 1.265 -1.920", "H -0.485 1.805 -1.465", "H 2.568 1.349 0.085", "H 2.635 1.706 1.657", "H 1.692 1.990 -1.685", "H -2.007 -2.013 -1.545"], "intermediate 2": ["N -1.459 -1.720 1.166", "Si -0.825 -0.495 -0.318", "O -0.463 0.602 0.915", "Si -0.015 2.194 0.729", "O -0.279 0.578 -1.553", "Si 0.765 0.638 -2.806", "N -2.411 -0.579 -0.988", "Si -2.962 0.326 -2.358", "O 2.997 -0.069 2.406", "O 0.636 -0.304 3.244", "O 0.407 -1.607 -0.640", "O 2.955 -0.976 0.086", "H -2.201 -1.275 1.715", "H -0.720 -1.966 1.833", "H 1.314 2.329 0.091", "H -1.031 2.964 -0.023", "H 0.072 2.732 2.109", "H 2.173 0.694 -2.332", "H 0.483 1.869 -3.586", "H 0.626 -0.538 -3.704", "H -3.128 -1.142 -0.535", "H -2.238 0.003 -3.614", "H -2.899 1.797 -2.167", "H -4.390 -0.044 -2.555", "H 0.347 -2.496 -0.262", "H 2.976 -0.428 1.403", "H 3.241 0.873 2.384", "H 2.029 -0.138 2.801", "H 0.409 0.246 4.011", "H -1.844 -2.606 0.822", "H 0.112 0.053 2.485", "H 2.029 -1.182 -0.206", "H 3.294 -0.332 -0.557"], "saddle 3": ["N -2.206 -0.840 -1.309", "Si -0.783 -0.782 0.118", "O 0.431 -0.657 1.353", "Si 0.944 -1.697 2.523", "O 0.272 -1.021 -1.126", "Si 1.783 -1.484 -1.566", "N -1.286 0.918 0.444", "Si -1.308 1.479 2.142", "O -1.522 -2.054 0.889", "O 0.389 2.390 -0.740", "O 2.370 1.231 0.580", "O 0.208 1.698 -3.295", "H -3.168 -0.721 -0.973", "H -2.178 -1.734 -1.811", "H 1.206 -3.051 1.975", "H -0.039 -1.802 3.628", "H 2.211 -1.144 3.061", "H 1.670 -2.652 -2.474", "H 2.598 -1.867 -0.388", "H 2.444 -0.371 -2.286", "H -2.165 1.185 -0.009", "H -2.287 2.591 2.177", "H 0.027 1.983 2.520", "H -1.747 0.405 3.055", "H 1.755 0.575 0.980", "H 1.255 2.078 -0.344", "H -2.295 -2.484 0.498", "H 1.065 1.505 -3.708", "H -0.422 1.696 -0.197", "H -0.265 0.851 -3.308", "H 2.708 1.752 1.324", "H 0.386 2.143 -1.714", "H -2.051 -0.118 -2.021"], "intermediate 3": ["N -0.509 2.482 -0.688", "Si -0.202 0.786 0.235", "O 1.198 0.584 -0.603", "Si 2.147 0.379 -1.923", "O -0.138 1.537 1.686", "Si 0.206 2.714 2.771", "N 0.140 -0.940 1.112", "Si 1.816 -1.188 1.736", "O -1.652 0.290 -0.371", "O -2.841 -2.069 0.192", "O -1.110 -0.903 -2.896", "O -0.507 -2.854 -1.039", "H 0.270 3.141 -0.583", "H -1.349 2.961 -0.349", "H 3.525 0.784 -1.562", "H 2.140 -1.044 -2.335", "H 1.655 1.224 -3.039", "H 0.282 4.030 2.086", "H -0.870 2.745 3.788", "H 1.504 2.425 3.424", "H -0.053 -1.691 0.422", "H 2.616 -1.727 0.620", "H 1.735 -2.169 2.841", "H 2.347 0.098 2.221", "H -1.447 -0.358 -2.155", "H -2.887 -2.320 1.127", "H -2.102 -2.600 -0.182", "H -0.104 -3.674 -1.360", "H -0.547 -1.077 1.864", "H -0.648 -2.281 -1.831", "H -1.886 -1.082 -3.449", "H -2.083 -0.552 -0.068", "H -0.644 2.352 -1.696"], "saddle 4": ["N 0.859 -1.178 2.038", "Si 0.102 -0.072 0.755", "O -1.089 -1.065 0.319", "Si -1.832 -2.119 -0.708", "O -0.319 1.154 1.712", "Si -0.164 2.701 2.264", "N -0.912 1.410 -1.069", "Si -2.594 1.837 -0.827", "O 2.104 -2.267 -1.602", "O 1.425 0.047 -0.176", "O 2.050 2.178 -1.615", "O 1.591 -3.608 0.749", "H 0.204 -1.390 2.799", "H 1.690 -0.762 2.474", "H -1.166 -3.439 -0.619", "H -3.247 -2.236 -0.295", "H -1.743 -1.606 -2.096", "H 1.060 2.796 3.094", "H -0.062 3.632 1.116", "H -1.358 3.015 3.076", "H -0.746 0.869 -1.922", "H -3.383 0.584 -0.801", "H -2.709 2.540 0.470", "H -3.135 2.718 -1.894", "H 1.761 -3.236 -0.151", "H 1.450 -2.400 -2.304", "H -0.282 2.216 -1.116", "H 1.623 0.843 -0.746", "H 1.880 -1.396 -1.207", "H 2.034 2.030 -2.574", "H 2.962 2.449 -1.421", "H 0.793 -4.149 0.646", "H 1.153 -2.098 1.629"], "the products' complex": ["N -3.368 -0.530 0.032", "Si -1.382 -0.412 -0.239", "O 0.329 -0.224 -0.489", "Si 1.524 -1.341 -0.652", "O -1.356 -2.055 -0.431", "Si -1.793 -3.457 -1.150", "N 1.173 2.352 0.053", "Si 1.923 3.085 -1.435", "O -1.235 0.181 1.322", "O 0.955 -0.148 2.953", "O 2.801 1.716 2.215", "O -1.790 0.592 -1.508", "H -3.636 -1.174 0.783", "H -3.840 -0.859 -0.816", "H 2.799 -0.589 -0.750", "H 1.594 -2.256 0.514", "H 1.350 -2.151 -1.884", "H -1.044 -4.564 -0.509", "H -3.251 -3.687 -0.984", "H -1.474 -3.416 -2.598", "H 1.855 2.219 0.850", "H 3.039 2.189 -1.789", "H 2.373 4.438 -1.059", "H 0.863 3.101 -2.459", "H -2.024 0.277 1.872", "H 0.388 2.904 0.423", "H -3.792 0.377 0.252", "H 0.801 1.386 -0.146", "H 1.238 -1.071 2.860", "H 2.202 0.984 2.514", "H 0.186 -0.053 2.342", "H 3.615 1.277 1.924", "H -1.026 0.911 -2.010"]}, "run_times": ["search by a learned potential (OrbMol-v2) plus a model of solvation (33 atoms): 945 s on 32 vCPUs (AMD EPYC).", "convergence of saddles, with the descents to their ends, by B3LYP-D4 in C-PCM water, in PySCF, 5 runs (33 atoms): 672 to 986 s each on 16 vCPUs (AMD EPYC, Intel Xeon).", "relaxation of the lowest candidates by B3LYP-D4 in C-PCM water, in PySCF, 5 runs (33 atoms): 590 to 885 s each on 16 vCPUs (AMD EPYC, Intel Xeon).", "vibrations by B3LYP-D4 in C-PCM water, in PySCF, 9 runs (33 atoms): 825 to 1,304 s each on 32 vCPUs (AMD EPYC, Intel Xeon).", "search by a learned potential (OrbMol-v2) plus a model of solvation, 3 runs (13 to 20 atoms): 160 to 310 s each on 16 vCPUs (AMD EPYC).", "relaxation of the lowest candidates by B3LYP-D4 in C-PCM water, in PySCF (20 atoms): 224 s on 8 vCPUs (Intel Xeon).", "vibrations by B3LYP-D4 in C-PCM water, in PySCF, 2 runs (16 to 20 atoms): 193 to 406 s each on 16 vCPUs (AMD EPYC, Intel Xeon).", "relaxation of the lowest candidates by B3LYP-D4 in C-PCM water, in PySCF, 4 runs (3 to 16 atoms): 17 to 259 s each on 4 vCPUs (AMD EPYC).", "vibrations by B3LYP-D4 in C-PCM water, in PySCF, 3 runs (3 to 13 atoms): 7 to 149 s each on 4 vCPUs (AMD EPYC, Intel Xeon).", "search by a learned potential (OrbMol-v2) plus a model of solvation, 2 runs (3 to 7 atoms): 10 to 22 s each on 4 vCPUs (AMD EPYC).", "def2-TZVPD single points in PySCF, in four functionals in SMD water, and in ωB97M-V also in C-PCM and a vacuum, 9 runs (33 atoms): 576 to 757 s each on 8 vCPUs (AMD EPYC, Intel Xeon).", "def2-TZVPD single points in PySCF, in four functionals in SMD water, and in ωB97M-V also in C-PCM and a vacuum, 5 runs (3 to 20 atoms): 18 to 316 s each on 4 vCPUs (AMD EPYC)."]}